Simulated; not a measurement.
{"formula": "Hf2GaN", "space_group": "R-3m", "property": "electric field gradients and quadrupole couplings", "method": {"name": "r²SCAN", "program": "dft", "known_error": "In our tests on 74 crystals, 83 quadrupole couplings of various elements lay typically 10% from the measured ones, and within 25% four times in five, though small ones can be far off."}, "notes": ["The gradients are for atoms at rest. Vzz is the tensor's principal value of largest size. A coupling is the size of eQVzz/h, for the isotope's tabulated quadrupole moment Q (Stone, IAEA, INDC(NDS)-0833, 2021).", "Spin–orbit coupling is left out, which can move the gradients at and beside Hf. In our tests it moved some heavy elements' by next to nothing, and Bi's in Bi₂Se₃ by over half."], "caution": "Some of these results are doubtful; see the notes after them.", "structure": {"cell": {"a": 3.202, "c": 20.767}, "sites": [["Hf", "6c", 0, 0, 0.2276], ["Ga", "3a", 0, 0, 0], ["N", "3b", 0, 0, 0.5]], "relaxed_in": "r²SCAN", "starting_structure": "a calculated one from the Alexandria database"}, "values": {"sites": {"Hf": {"Vzz_1e21_V_per_m2": 5.73, "asymmetry": 0.0, "isotope": "177Hf", "quadrupole_coupling_size_MHz": 467, "highest_NQR_line_MHz": 100.0}, "Ga": {"Vzz_1e21_V_per_m2": -16.3, "asymmetry": 0.0, "Vzz_axis": "along c", "isotope": "69Ga", "quadrupole_coupling_size_MHz": 67.3, "highest_NQR_line_MHz": 33.6}, "N": {"Vzz_1e21_V_per_m2": -0.16, "asymmetry": 0.0, "isotope": "14N", "quadrupole_coupling_size_MHz": 0.08, "highest_NQR_line_MHz": 0.06}}}, "ground_state": {"method": "r²SCAN", "program": "dft", "energy_above_hull_meV_per_atom": 98, "magnetic_order": "none"}, "notes_on_the_results": {"notes": ["By Löwdin's projections, Ga's p orbital along the axis of Vzz holds 1.06 electrons, and the two across it 0.65 each on average. These counts move charge from anions to cations, so they compare only between sites with like neighbours, and to about 0.03 electron. In our tests such counts followed large changes of a gradient, but not always those of about 10%.", "At Hf and N, a coarser mesh of k-points may change the gradient by up to a quarter, or by 0.04 × 10²¹ V/m² where it is small.", "The remaining notes are on the crystal's structure and ground state.", "Another structure of this formula, one built by analogy with a form of Ti₂GaN, in space group P6_3/mmc, lies 53 meV per atom below the crystal."]}, "run_times": {"this_property": ["r²SCAN single point with electric field gradients (4 atoms, 17,150 k-points): 21 s on 16 vCPUs (AMD EPYC).", "r²SCAN single point with electric field gradients (4 atoms, 6,250 k-points): 39 s on 4 vCPUs (AMD EPYC).", "r²SCAN single point (4 atoms, 4,096 k-points): 34 s on 4 vCPUs (AMD EPYC).", "Together these used 10 vCPU-minutes."]}}